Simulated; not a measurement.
{"material": "amorphous Zr₂Al₂O₇", "defect": "La in place of Zr", "method": "These results are calculated by density functional theory, in the hybrid HSE06 unless a key names another functional. The film is modelled by 6 periodic cells, with no surface, which were chosen from 8 for a low energy and a wide gap. First the learned potential PET-MAD-S 1.6 quenched them from the melt at about 60 K/ps, with springs to keep hot anions from pairing. r²SCAN then aged each by keeping whichever of over 100 local disturbances lowered it, and r²SCAN+rVV10 relaxed it to zero stress. Plain r²SCAN then relaxed its atoms once more. Each site is a random Zr atom of a cell. The film only relaxes about the defect, and isn't melted or annealed with it, so an impurity that was there during growth may be bonded otherwise. Our plane-wave PAW DFT code relaxed each charge at fixed volume and spin, first in r²SCAN (500 eV) from distorted starts and from the neighbouring charges' structures, and then in HSE06 (450 eV) from the best of those, at Γ. Spin–orbit coupling and zero-point motion are left out. Charged cells have Kumagai and Oba's correction, and vertical levels that of Gake et al., both in our own code, with the film's dielectric constants from perturbation theory in r²SCAN, at Γ in one to three of its cells.", "known_error": "In our tests, mostly on vacancies, H and main-group guests in oxides and nitrides, a site's thermodynamic level in HSE06 moved by 0.05 eV in VASP at the same structures (root mean square), by 0.2 in a cell four times as large, and by 0.2 with 60% more starts, which moved a mean of six sites by 0.1. Most hardly moved, and a few by 1 eV or more. Those starts moved HSE06's vertical levels by 0.4 eV, and formation energies in both HSE06 and r²SCAN by 0.2, apart from two sites in Si₃N₄. Where we compared them, HSE06's gaps of such cells lay from about 1.5 eV under measured ones (SiO₂ and AlN) to about 1 over (Nb₂O₅), so whether a level near an edge is in a real film's gap isn't settled.", "check_against_measurements": "In HSE06, eleven vertical levels in amorphous oxides were 0.9 eV from measured absorption, photoemission and detrapping energies (root mean square), which misses our bar of 0.6, though an absorption also has the attraction that these leave out. The error in a change was 1.2 eV, against 2.1 for predicting none. HSE06's thermodynamic levels in two silicate glasses failed against redox potentials in melts: under 80% of pairs were in order, and changes were worse than predicting none. A melt compensates each charge and these cells don't, and the errors follow the defect's charge, by about 1 eV for each unit.", "definitions": "A level is the Fermi level at which two relaxed charges are equal in energy, whatever barrier lies between them. A vertical level keeps the atoms of its first charge, and has no attraction between electron and hole. Each method's edges are its own highest filled and lowest empty levels of the same cell with nothing added. They can be tail states, and they and the film's own traps can lie on the miscoordinated atoms that a fast quench leaves. U is the level at which a charge gains an electron less that at which it loses one. It is given only at sites where every carrier is on or beside the defect, and the spin on the La changes in both steps with no bond between anions made or broken, so its mean needn't be the difference of the mean levels. A carrier counts as spread if under about half of it lies in a sphere of 15 atoms' volume. So small a cell can't hold a shallow, hydrogen-like state. A state with no unpaired electron is spin-restricted. Each method has its own state of each charge, which is the lowest that it found, except that one with a spread carrier has to be 0.7 eV lower to count, and one with a carrier trapped elsewhere 0.5 eV. Charges that weren't tried can be lower, as the film itself can trap further carriers. A bond is any contact within 0.45 Å of the covalent radii's sum that no third atom bridges at over 80°. Formation energies have the Fermi level at the method's own valence edge, and exchange atoms with double hcp La and ω-Zr. They leave out what the glass itself gained, where undoing the defect shows a gain. If the La held all the change, its formal valence would be the charge plus 4.", "charges_tried": ["0", "−1"], "sites": 6, "levels": [{"charges": "0/−1", "above_valence_edge_in_hse06_ev": {"mean": 1.15, "standard_deviation": 0.22, "sites": 6}, "below_conduction_edge_in_hse06_ev": {"mean": 4.12, "standard_deviation": 0.35, "sites": 6}, "above_valence_edge_by_site_in_hse06_ev": [0.89, 1.45, 1.21, 0.94, 1.3, 1.12], "above_valence_edge_where_all_carriers_are_on_or_beside_the_defect_in_hse06_ev": {"mean": 1.13, "standard_deviation": 0.22, "sites": 3}, "above_valence_edge_in_r2scan_ev": {"mean": 0.49, "standard_deviation": 0.19, "sites": 6}, "notes_on_hse06": ["At 3 of the 6 sites the spin changes on the atoms beside the La, and hardly on the La itself.", "At 3 of the 6 sites a carrier lies mainly on the film's atoms beyond the defect's first neighbours at charge 0, in a trap that the film has anyway or that the defect made."]}], "vertical_levels": [{"from_charge": "0", "to_charge": "−1", "above_valence_edge_in_hse06_ev": {"mean": 3.01, "standard_deviation": 0.21, "sites": 3}, "below_conduction_edge_in_hse06_ev": {"mean": 2.18, "standard_deviation": 0.52, "sites": 3}, "above_valence_edge_by_site_in_hse06_ev": [2.77, null, 3.16, null, 3.12, null], "notes_on_hse06": ["At 3 of the 6 sites there is no value, as a carrier lay away from the defect, the orbital nearest the gap wasn't the defect's, the changed state wasn't found on it, or a calculation failed. The mean leaves such sites out."]}], "states_in_hse06": [{"charge": "0", "sites_by_where_its_carriers_lie": {"on or beside the defect": 3, "some trapped elsewhere in the film": 3}, "sites_where_it_is_the_lowest_of_the_charges_tried_somewhere_in_the_gap": 6, "sites_by_unpaired_electrons": {"1": 6}, "sites_by_element_with_most_spin": {"O": 6}, "the_guests_spin_and_bonds_are_of": "the 3 of these sites with no carrier elsewhere", "spin_on_the_added_La_where_the_state_has_unpaired_electrons": {"mean": 0.01, "standard_deviation": 0.01, "sites": 3}, "bonds_of_the_added_La": {"O": {"mean_number": 8.3, "mean_length_angstrom": 2.51}}, "formation_energy_in_r2scan_ev": {"mean": 2.71, "standard_deviation": 0.27, "sites": 6}}, {"charge": "−1", "sites_where_it_is_the_lowest_of_the_charges_tried_somewhere_in_the_gap": 6, "sites_by_unpaired_electrons": {"0": 6}, "bonds_of_the_added_La": {"O": {"mean_number": 8.2, "mean_length_angstrom": 2.52}}, "formation_energy_in_r2scan_ev": {"mean": 3.2, "standard_deviation": 0.21, "sites": 6}}], "film": {"cells": 6, "atoms_in_a_cell": {"Al": 20, "O": 70, "Zr": 20}, "atoms_of_all_its_cells_by_number_of_bonds_in_r2scan": {"Al": {"4": 47, "5": 56, "6": 17}, "O": {"2": 7, "3": 295, "4": 111, "5": 7}, "Zr": {"5": 6, "6": 38, "7": 58, "8": 18}}, "density_in_r2scan_rvv10_g_per_cm3": 4.6, "static_dielectric_constant_in_r2scan": 15.85, "electronic_dielectric_constant_in_r2scan": 3.96, "gap_in_hse06_ev": 5.27, "gap_in_r2scan_ev": 4.08, "cells_found_to_trap_one_hole_stably_with_nothing_added_in_hse06": "6 of 6", "level_of_that_hole_above_valence_edge_in_hse06_ev": {"mean": 0.92, "standard_deviation": 0.11, "sites": 6}, "cells_found_to_trap_one_electron_stably_with_nothing_added_in_hse06": "6 of 6", "level_of_that_electron_above_valence_edge_in_hse06_ev": {"mean": 4.69, "standard_deviation": 0.18, "sites": 6}}, "run_times": ["a batch of r²SCAN relaxations in our DFT code, 58 runs (110 atoms): 10 to 499 s each on 16 vCPUs (AMD EPYC, Intel Xeon).", "a batch of HSE06 relaxations in our DFT code, 29 runs (110 atoms): 39 to 828 s each on 16 vCPUs (AMD EPYC).", "a batch of HSE06 single points in our DFT code, 3 runs (110 atoms): 30 to 98 s each on 16 vCPUs (AMD EPYC)."]}